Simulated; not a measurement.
{"guest": "Cl", "face": "Ta(110)", "about": "Cl on the face and between the atoms under it. That bears on whether it gathers at the face of a growing film of Ta, or is buried in it.", "coverage": "1 Cl atom in the cell, or 1.6 on each nm²", "method": "Plane-wave PAW DFT in VASP 6.6.1, with its usual datasets at 450 eV. rev-vdW-DF2 made the structures, from the proposals of the learned potential PET-MAD. RPBE, BEEF-vdW and r²SCAN+rVV10 are single points on those, with all lengths scaled to each one's own lattice. The face is an ideal one, in a small cell with no other defect, and energies are electronic unless they say otherwise. The slab is Ta48, 11.6 Å thick with its lowest 16 atoms held, in a cell of 0.62 nm² by 25.2 Å. Its k-mesh is 3×3 for structures and 4×4 shifted for energies, which are extrapolated from a Gaussian smearing of 0.2 eV, and have a dipole correction. The slab's runs have no spin, and each state was tested for a magnet from one start in rev-vdW-DF2. Against rev-vdW-DF2's, lengths are +1.2% in RPBE, +0.7% in BEEF-vdW, +0.1% in r²SCAN+rVV10. A depth is measured from the surface that a ball of radius 4 Å traces as it rolls over the film's nuclei. An atom is on the face where that is negative, shallow down to 2.15 Å, and deep from there to 4.3 Å.", "search": "PET-MAD relaxed 50 starts of the atom, on the face and under it, and found 4 minima that leave the other atoms on their sites. DFT relaxed the lowest few of each zone, and also started in up to three shallow holes where PET-MAD has no minimum. A zone's state is the lowest that ended there. Any structure in which whole planes of the film had slid was set aside, even if lower, since these values are for the unfaulted film. PET-MAD then tried 0 bands between near minima, and 0 pushes of the atom. A top is the highest saddle that DFT converged on the lowest route that was found between two states, and was followed down on both sides. A route may begin at any site on the face whose depth is less than −0.8 Å, since moves along the face are taken to be easier. A lower state or route may exist, and a hop this near the face needn't have the bulk's barrier. Last, as a test, each buried state with a film atom over 0.6 Å off its clean site was shaken at random, by about 0.08 Å an atom, and relaxed again. One such shake can miss an unstable state.", "known_errors": ["Our check against measurements, mostly quoted ones, had only lone atoms in pure metals, with no halogen and only two on a lattice site. It added the interstitials' zero-point energies. For the deepest H's energy against the enthalpy of solution in the bulk, in 14 cases (H), rev-vdW-DF2 was off by a mean 0.11 eV (24% of their mean size), and by 21% in the changes between them, which met our mark. The first figure is 42% in RPBE, 52% in BEEF-vdW and 23% in r²SCAN+rVV10. For the face's state against the deepest, beside the enthalpy of segregation, in 15 cases (C, S, Si and H), rev-vdW-DF2 was off by a mean 0.29 eV (23% of their mean size), and by 56% in the changes between them, which missed our mark. The first figure is 25% in RPBE, 25% in BEEF-vdW and 30% in r²SCAN+rVV10. Those on a lattice site were off by 0.70 eV (50%) and 0.75 eV (79%), against measurements that we had marked beforehand as weak.", "For the barriers against measured ones, most of which are of diffusion in the bulk and were set beside the inner hop's, in 15 cases (C, H, N and O), rev-vdW-DF2 was off by a mean 0.24 eV (18% of their mean size), and by 34% in the changes between them, which missed our mark. The first figure is 17% in RPBE, 19% in BEEF-vdW and 19% in r²SCAN+rVV10.", "In random samples, the differences between a case's states and tops moved by a mean 0.01 eV (1% of their mean size) and at most 0.10 eV, in 174 cases, with two more k-points each way in rev-vdW-DF2. Lone atoms' formation energies then moved by a mean 0.01 eV (1% of their mean size) and at most 0.14 eV, in 171 cases. The Bader charges' grid wasn't tested.", "Our DFT code, a second code with its own datasets, differed on the energies between states and tops by a mean 0.02 eV (1% of their mean size) and at most 0.14 eV, in 122 cases, and in r²SCAN+rVV10 by a mean 0.02 eV (1% of their mean size) and at most 0.15 eV, in 122 cases. It didn't repeat the formation energies.", "On lattice sites, a larger slab moved those differences in rev-vdW-DF2 by a mean 0.11 eV (13% of their mean size) and at most 0.53 eV, in 18 cases, and the formation energies by a mean 0.09 eV (5% of their mean size) and at most 0.59 eV, in 20 cases.", "Between the atoms, a larger slab moved those differences in rev-vdW-DF2 by a mean 0.08 eV (4% of their mean size) and at most 0.37 eV, in 9 cases, and the formation energies by a mean 0.05 eV (4% of their mean size) and at most 0.20 eV, in 9 cases.", "With three times the starts, on the same potential, 1 of 119 states and 1 of 15 tops were new or over 0.05 eV lower."], "states": {"on the face": {"formation_energy_eV": {"from": "HCl less ½ H2, in the gas", "rev-vdW-DF2": -2.52, "RPBE": -2.03, "BEEF-vdW": -2.34, "r²SCAN+rVV10": -2.73, "range": "0.70 eV, 29% of their mean size", "signs": "agree"}, "in_rev-vdW-DF2": {"depth_Å": -2.24, "height_over_the_clean_face's_outermost_atoms_Å": 1.86, "nearest_neighbours_Å": {"Ta": [2.56, 2.56, 2.64]}, "bader_charge_e": -0.7, "largest_move_of_a_film_atom_Å": 0.09, "strain_energy_of_the_film_without_its_guests_on_the_structures_mesh_eV": 0.1, "wavenumbers_cm-1": "97 161 236", "it_and_its_neighbours_Å": "Cl 0.00 0.00 1.86; Ta -1.71 0.56 0.04; Ta 1.10 -1.43 0.04; Ta 1.09 1.55 0.02"}}, "shallow": {"formation_energy_eV": {"from": "HCl less ½ H2, in the gas", "rev-vdW-DF2": 2.39, "RPBE": 2.99, "BEEF-vdW": 2.82, "r²SCAN+rVV10": 2.24, "range": "0.75 eV, 29% of their mean size", "signs": "agree"}, "energy_over_that_on_the_face_eV": {"rev-vdW-DF2": 4.91, "RPBE": 5.03, "BEEF-vdW": 5.16, "r²SCAN+rVV10": 4.98, "range": "0.25 eV, 5% of their mean size", "signs": "agree"}, "in_rev-vdW-DF2": {"depth_Å": 0.03, "height_over_the_clean_face's_outermost_atoms_Å": -0.4, "nearest_neighbours_Å": {"Ta": [2.31, 2.4, 2.4, 2.46, 2.63, 2.63]}, "bader_charge_e": -1.09, "largest_move_of_a_film_atom_Å": 1.27, "strain_energy_of_the_film_without_its_guests_on_the_structures_mesh_eV": 2.94, "wavenumbers_cm-1": "204 243 399", "it_and_its_neighbours_Å": "Cl 0.00 0.00 -0.40; Ta -1.20 -1.70 0.62; Ta -0.44 2.31 0.07; Ta 2.33 0.35 0.07; Ta 0.87 1.23 -2.35; Ta -1.91 0.09 -2.22; Ta 0.73 -1.77 -2.22"}}, "deep": {"formation_energy_eV": {"from": "HCl less ½ H2, in the gas", "rev-vdW-DF2": 2.55, "RPBE": 3.21, "BEEF-vdW": 3.06, "r²SCAN+rVV10": 2.47, "range": "0.74 eV, 26% of their mean size", "signs": "agree"}, "energy_over_that_on_the_face_eV": {"rev-vdW-DF2": 5.07, "RPBE": 5.24, "BEEF-vdW": 5.4, "r²SCAN+rVV10": 5.21, "range": "0.33 eV, 6% of their mean size", "signs": "agree"}, "in_rev-vdW-DF2": {"depth_Å": 3.23, "height_over_the_clean_face's_outermost_atoms_Å": -3.34, "nearest_neighbours_Å": {"Ta": [2.25, 2.25, 2.39, 2.39, 2.43, 2.43]}, "bader_charge_e": -1.21, "largest_move_of_a_film_atom_Å": 0.73, "strain_energy_of_the_film_without_its_guests_on_the_structures_mesh_eV": 2.56, "wavenumbers_cm-1": "309 315 503", "it_and_its_neighbours_Å": "Cl 0.00 0.00 -3.34; Ta -0.93 -1.32 -4.90; Ta 0.87 1.23 -1.66; Ta -0.73 1.93 -4.55; Ta 2.06 -0.04 -4.55; Ta -2.06 0.00 -2.05; Ta 0.69 -1.94 -2.05"}}}, "barriers": {"from the face to the shallow state": "rev-vdW-DF2's band along the straight way found no saddle, so any is too slight for it to resolve. The barrier is then about the rise from the lower state to the higher, and the way back is nearly free.", "from the shallow state to the deep state": "Unknown, which doesn't show that it's high. The search hadn't ended after 170 DFT calculations."}, "notes_on_the_results": {"doubts": ["The shallow state has one of the film's atoms 1.3 Å off its site, so its energy includes that rearrangement."]}, "run_times": ["rev-vdW-DF2 single points on a crystal at several volumes in VASP (1 atoms): 398 s on 16 vCPUs (AMD EPYC).", "RPBE single points on a crystal at several volumes in VASP (1 atoms): 25 s on 16 vCPUs (AMD EPYC).", "BEEF-vdW single points on a crystal at several volumes in VASP (1 atoms): 386 s on 16 vCPUs (AMD EPYC).", "r²SCAN+rVV10 single points on a crystal at several volumes in VASP (1 atoms): 97 s on 16 vCPUs (AMD EPYC).", "a search with the learned potential PET-MAD, 4 runs (48 to 49 atoms): 17 to 61 s each on 16 vCPUs (AMD EPYC, Intel Xeon).", "rev-vdW-DF2 relaxation of a slab in VASP, with the learned potential PET-MAD choosing the steps, 9 runs (48 to 49 atoms): 376 to 3,772 s each on 16 vCPUs (AMD EPYC).", "rev-vdW-DF2 single point on a slab in VASP, with Bader's charges by critic2, 4 runs (48 to 49 atoms): 451 to 662 s each on 16 vCPUs (AMD EPYC).", "RPBE, BEEF-vdW and r²SCAN+rVV10 single points on a slab in VASP, 4 runs (48 to 49 atoms): 1,775 to 4,479 s each on 16 vCPUs (AMD EPYC, Intel Xeon).", "rev-vdW-DF2 test for spin in VASP (48 atoms): 1,242 s on 16 vCPUs (AMD EPYC).", "rev-vdW-DF2 test for spin, force constants of a guest, and single point without it in VASP, 3 runs (49 atoms): 1,853 to 3,132 s each on 16 vCPUs (AMD EPYC, Intel Xeon).", "rev-vdW-DF2 band between two minima in VASP, with the learned potential PET-MAD choosing the steps, 2 runs (49 atoms): 7,326 to 19,820 s each on 32 vCPUs (AMD EPYC).", "rev-vdW-DF2 relaxation of a molecule, and its single points in four functionals, in VASP, 2 runs (2 atoms): 132 to 182 s each on 16 vCPUs (AMD EPYC)."]}